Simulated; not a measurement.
{"formula": "C8H18ClLiN2O4", "space_group": "Fdd2", "property": "electric field gradients and quadrupole couplings", "method": {"name": "r²SCAN+rVV10", "program": "dft", "known_error": "In our tests on 74 crystals, 83 quadrupole couplings of various elements lay typically 10% from the measured ones, and within 25% four times in five, though small ones can be far off."}, "notes": ["The gradients are for atoms at rest. Vzz is the tensor's principal value of largest size. A coupling is the size of eQVzz/h, for the isotope's tabulated quadrupole moment Q (Stone, IAEA, INDC(NDS)-0833, 2021). A site's number counts its element's sites in the structure's order.", "Our tests had no ²H, and no ¹⁴N in a molecule. Where water or a CH₃, NH₃ or NH₄ group turns, a measured coupling is an average, and can be far smaller.", "The remaining notes are on the crystal's structure and ground state.", "The gap in r²SCAN+rVV10 is typically 20 to 30% too narrow, by our tests."], "structure": {"cell": {"a": 14.112, "b": 14.493, "c": 12.154}, "sites": [["Li", "8a", 0, 0, 0.0014], ["C", "16b", 0.0198, 0.1938, 0.3844], ["C", "16b", 0.079, 0.2506, 0.0362], ["C", "16b", 0.0931, 0.2317, 0.562], ["C", "16b", 0.1022, 0.1651, 0.1028], ["O", "16b", 0.0542, 0.0936, 0.0908], ["O", "16b", 0.0763, 0.4225, 0.4144], ["N", "16b", 0.0158, 0.2542, 0.4832], ["H", "16b", 0.008, 0.1229, 0.4112], ["H", "16b", 0.0358, 0.2842, 0.8279], ["H", "16b", 0.0297, 0.3224, 0.4576], ["H", "16b", 0.0892, 0.2014, 0.3468], ["H", "16b", 0.0838, 0.1605, 0.5886], ["H", "16b", 0.0823, 0.3134, 0.0856], ["H", "16b", 0.0888, 0.2788, 0.6315], ["H", "16b", 0.0897, 0.4912, 0.7695], ["H", "16b", 0.117, 0.0055, 0.7214], ["Cl", "8a", 0, 0, 0.5668]], "relaxed_in": "r²SCAN+rVV10", "starting_structure": "a measured one from the Crystallography Open Database"}, "values": {"sites": {"Li": {"Vzz_1e21_V_per_m2": 0.078, "asymmetry": 0.46, "isotope": "7Li", "quadrupole_coupling_size_MHz": 0.075, "highest_NQR_line_MHz": 0.039}, "C1": {"Vzz_1e21_V_per_m2": 3.99, "asymmetry": 0.1}, "C2": {"Vzz_1e21_V_per_m2": 3.74, "asymmetry": 0.28}, "C3": {"Vzz_1e21_V_per_m2": 3.91, "asymmetry": 0.12}, "C4": {"Vzz_1e21_V_per_m2": 3.87, "asymmetry": 0.22}, "O1": {"Vzz_1e21_V_per_m2": -13.7, "asymmetry": 0.41, "isotope": "17O", "quadrupole_coupling_size_MHz": 8.51, "highest_NQR_line_MHz": 2.48}, "O2": {"Vzz_1e21_V_per_m2": -11.8, "asymmetry": 0.7, "isotope": "17O", "quadrupole_coupling_size_MHz": 7.33, "highest_NQR_line_MHz": 2.04}, "N": {"Vzz_1e21_V_per_m2": -3.41, "asymmetry": 0.03, "isotope": "14N", "quadrupole_coupling_size_MHz": 1.69, "highest_NQR_line_MHz": 1.28}, "H1": {"Vzz_1e21_V_per_m2": 2.59, "asymmetry": 0.07, "isotope": "2H", "quadrupole_coupling_size_MHz": 0.179, "highest_NQR_line_MHz": 0.137}, "H2": {"Vzz_1e21_V_per_m2": 2.7, "asymmetry": 0.09, "isotope": "2H", "quadrupole_coupling_size_MHz": 0.187, "highest_NQR_line_MHz": 0.144}, "H3": {"Vzz_1e21_V_per_m2": 1.98, "asymmetry": 0.01, "isotope": "2H", "quadrupole_coupling_size_MHz": 0.137, "highest_NQR_line_MHz": 0.103}, "H4": {"Vzz_1e21_V_per_m2": 2.75, "asymmetry": 0.07, "isotope": "2H", "quadrupole_coupling_size_MHz": 0.19, "highest_NQR_line_MHz": 0.146}, "H5": {"Vzz_1e21_V_per_m2": 2.61, "asymmetry": 0.07, "isotope": "2H", "quadrupole_coupling_size_MHz": 0.18, "highest_NQR_line_MHz": 0.138}, "H6": {"Vzz_1e21_V_per_m2": 2.65, "asymmetry": 0.09, "isotope": "2H", "quadrupole_coupling_size_MHz": 0.183, "highest_NQR_line_MHz": 0.141}, "H7": {"Vzz_1e21_V_per_m2": 2.78, "asymmetry": 0.06, "isotope": "2H", "quadrupole_coupling_size_MHz": 0.192, "highest_NQR_line_MHz": 0.147}, "H8": {"Vzz_1e21_V_per_m2": 2.73, "asymmetry": 0.08, "isotope": "2H", "quadrupole_coupling_size_MHz": 0.189, "highest_NQR_line_MHz": 0.145}, "H9": {"Vzz_1e21_V_per_m2": 2.38, "asymmetry": 0.09, "isotope": "2H", "quadrupole_coupling_size_MHz": 0.165, "highest_NQR_line_MHz": 0.127}, "Cl": {"Vzz_1e21_V_per_m2": -0.83, "asymmetry": 0.5, "Vzz_axis": "at 84° to the line to its nearest atom, an H", "isotope": "35Cl", "quadrupole_coupling_size_MHz": 1.63, "highest_NQR_line_MHz": 0.85}}}, "ground_state": {"method": "r²SCAN+rVV10", "program": "dft", "energy_above_hull_meV_per_atom": 123, "magnetic_order": "none"}, "notes_on_the_results": {"notes": ["By Löwdin's projections, Cl's p orbital along the axis of Vzz holds 1.92 electrons, and the two across it 1.92 each on average. These counts move charge from anions to cations, so they compare only between sites with like neighbours, and to about 0.03 electron. In our tests an imbalance of under 0.2 electron followed the gradient poorly."]}, "run_times": {"this_property": ["r²SCAN+rVV10 single point with electric field gradients (68 atoms, 4×4×4 k-mesh): 28 s on 16 vCPUs (AMD EPYC).", "r²SCAN+rVV10 single point (68 atoms, 4×4×4 k-mesh): 35 s on 16 vCPUs (AMD EPYC).", "Together these used 17 vCPU-minutes."]}}